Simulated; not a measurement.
{"formula": "KNaRhO3", "space_group": "C2/m", "property": "relaxed structure and formation energy", "method": {"name": "r²SCAN", "program": "dft", "known_error": "On oxides and halides in our tests, it missed measured formation enthalpies by 0.07 eV per atom and volumes by 1% on average. Its competing phases and elements may have used any of our builds. Put on one zero, their energies agreed within 0.13 meV per atom in nine of ten, but about one magnetic run in fifty ended in another state."}, "notes": ["A learned potential took the relaxation's first steps, and DFT finished it. No distortion of lower symmetry was looked for, except any that an order of spins or orbitals brings, so the crystal may be unstable against one.", "The hull is built from a list of measured and predicted phases of these elements, in the same method. Most of those were relaxed by a learned potential and then loosely by DFT, which in a few left the potential's cell as it was.", "In our tests the cohesive energies of 22 transition metals missed by 0.4 eV per atom on average, and a compound carries its elements' errors in proportion.", "A label such as Na1 counts that element's sites, in the structure's order.", "The formation energy is relative to bcc K, bcc Na, fcc Rh and O₂ molecules.", "Our list of phases has no other structure of this formula, so none was compared.", "Without a U, r²SCAN can turn an insulating oxide or halide with moments into a metal.", "The calculation leaves out spin–orbit coupling, which is strong on Rh, and can change or remove the moments, and with them the order and any gap.", "r²SCAN can give a metal moments that are too large, or that the real one lacks, and can choose the wrong order."], "caution": "Some of these results are doubtful; see the notes after them.", "values": {"formation_energy_eV_per_atom": -1.329, "energy_above_hull_meV_per_atom": 20, "cohesive_energy_eV_per_atom": 3.98, "band_gap_eV": 0.0, "states_at_fermi_level_per_eV_per_atom": 0.06, "unenhanced_sommerfeld_coefficient_mJ_per_K2_per_mol_of_atoms": 0.13, "density_g_per_cm3": 4.72, "volume_Å3_per_atom": 12.48, "magnetic_order": "ferromagnetic", "kind_of_order_is_decided_in_this_method": false, "net_moment_μB_per_formula_unit": 1.0, "dimensions_of_bonding": 3, "is_polar": false, "nearest_neighbours_Å": {"Rh–O": 2.02, "Na–O": 2.28, "K–O": 2.52}, "neighbours": {"K": "6 O (2 at 2.52, 2 at 2.62 and 2 at 2.64 Å)", "Na1": "6 O (2 at 2.31 and 4 at 2.65 Å, the nearest two 180° apart)", "Na2": "6 O (4 at 2.28 and 2 at 2.38 Å) [NaO₆ octahedron, angles 79 to 101°]", "Rh": "6 O (2 at 2.02, 2 at 2.03 and 2 at 2.06 Å) [RhO₆ octahedron, angles 77 to 97°]", "O1": "2 Rh at 2.03 Å (103° apart), 2 Na at 2.31 and 2.38 Å and 2 K at 2.64 Å", "O2": "2 Rh at 2.02 and 2.06 Å (103° apart), 2 Na at 2.28 and 2.65 Å and 2 K at 2.52 and 2.62 Å"}, "shortest_distances_of_other_pairs_Å": {"K–K": 2.98, "K–Na": 3.14, "Na–Rh": 3.16, "Rh–Rh": 3.17, "K–Rh": 3.41, "Na–Na": 3.45}, "lowest_mixture_of_other_formulas": [{"formula": "Na2RhO3", "space_group": "C2/m", "share_of_atoms": 0.5, "formation_energy_eV_per_atom": -1.408, "structure_is_by_analogy": true}, {"formula": "K3Rh2O6", "space_group": "R-3", "share_of_atoms": 0.229, "formation_energy_eV_per_atom": -1.263, "structure_is_by_analogy": true}, {"formula": "K4RhO4", "space_group": "C2/m", "share_of_atoms": 0.188, "formation_energy_eV_per_atom": -1.33, "structure_is_by_analogy": true}, {"formula": "KRhO2", "space_group": "R-3m", "share_of_atoms": 0.083, "formation_energy_eV_per_atom": -1.278, "structure_is_by_analogy": true}], "energy_above_that_mixture_meV_per_atom": 20}, "structure": {"cell": {"a": 5.531, "b": 9.481, "c": 5.954, "beta": 106.36}, "sites": [["K", "4g", 0, 0.3428, 0], ["Na", "2a", 0, 0, 0], ["Na", "2d", 0, 0.5, 0.5], ["Rh", "4h", 0, 0.1669, 0.5], ["O", "4i", 0.1751, 0, 0.6912], ["O", "8j", 0.2446, 0.3175, 0.6834]], "relaxed_in": "r²SCAN", "before_relaxation": {"source": "a calculated one from the Open Quantum Materials Database", "space_group": "C2/m", "cell": {"a": 5.56, "b": 9.548, "c": 5.937, "beta": 106.83}, "sites": [["K", "4g", 0, 0.3426, 0], ["Na", "2a", 0, 0, 0], ["Na", "2d", 0, 0.5, 0.5], ["Rh", "4h", 0, 0.1671, 0.5], ["O", "4i", 0.1783, 0, 0.6945], ["O", "8j", 0.245, 0.3187, 0.6858]]}}, "notes_on_the_results": {"notes": ["The states at the Fermi level are averaged over about 0.1 eV. Its bands overlap so little that this average may be what gives it most of them, so they and the Sommerfeld coefficient are only rough.", "Through its 6 O, Na1 shares edges with 2 Na and 4 Rh, and corners with 2 Na (Na–O–Na 157°) and 4 Rh. Through its 6 O, Na2 shares edges with 2 Na and 6 Rh, and corners with 2 Na (Na–O–Na 157°). Through its 6 O, Rh shares edges with 5 Na and 3 Rh, and corners with 2 Na. That count leaves out K.", "The magnetic order is undecided, since the lowest states are too close to rank with confidence.", "Any gap is under 0.05 eV, as the valence and conduction bands touch or nearly do."]}, "run_times": {"relaxation_and_ground_state": ["The learned potential PET-MAD, first guess at the structure, which DFT may not use (12 atoms): 11 s on 4 vCPUs (Intel Xeon).", "r²SCAN single point, 6 runs (12 atoms): from 13 s (135 k-points, light settings) to 36 s (135 k-points, spin-polarised, light settings) on 4 vCPUs (Intel Xeon), summing to 2.3 min.", "r²SCAN single point, 17 runs (spin-polarised): from 8 s (12 atoms, 162 k-points, light settings) to 52 s (48 atoms, 48 k-points, light settings) on 16 vCPUs (Intel Xeon), summing to 5.9 min.", "r²SCAN relaxation, 2 runs (12 atoms, spin-polarised): 10 s (256 k-points, 3 steps) and 18 s (135 k-points, 6 steps) on 16 vCPUs.", "r²SCAN single point with band energies, 4 runs (12 atoms, 648 k-points, spin-polarised): from 29 s (bands at 25 k-points) to 39 s (bands at 454 k-points) on 16 vCPUs (Intel Xeon), summing to 2.3 min.", "Together these used 2.5 vCPU-hours."]}}